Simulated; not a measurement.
{"formula": "Fe3Al2B2", "space_group": "Cmmm", "property": "Raman spectrum", "method": {"name": "harmonic modes at Γ, from force constants by displacements in r²SCAN", "program": "The DFT code, with our own scripts for the modes and their symmetries", "known_error": "In our tests on 8 metals, half of 23 measured Raman lines were met within 2.1%, but three were 13 to 15% off."}, "notes": ["Only a few kinds of bond are examined in naming a mode's motion, so it may also stretch others.", "The lines' areas aren't calculated.", "Scattering by magnons is left out.", "The k-points can move a metal's low modes far: in our tests a denser mesh raised one by half in one metal, and made a large imaginary one real in another.", "The remaining notes are on the crystal's structure and ground state.", "r²SCAN puts the magnetic metals Cr, Fe and Co too low in energy beside many of their compounds, so one that has been made can seem unstable, most of all where that element is among its competing phases.", "r²SCAN can give a metal moments that are too large, or that the real one lacks, and can choose the wrong order."], "caution": "Some of these results are doubtful; see the notes after them.", "structure": {"cell": {"a": 2.891, "b": 17.133, "c": 2.828}, "sites": [["Fe", "2a", 0, 0, 0], ["Fe", "4i", 0, 0.1844, 0], ["Al", "4j", 0, 0.4146, 0.5], ["B", "4j", 0, 0.2789, 0.5]], "relaxed_in": "r²SCAN", "starting_structure": "a calculated one, made by putting other elements into a structure from the Materials Project or the Crystallography Open Database and relaxing it with the learned potential PET-OMat"}, "values": {"lines_allowed_by_symmetry": 9, "strongest_line_cm-1": null, "strongest_line_percent_of_area": null, "strongest_line_efficiency_1e-9_per_cm_per_sr": null, "total_efficiency_1e-9_per_cm_per_sr": null, "lines": [{"frequency_cm-1": 189, "symmetry": "B3g", "kinetic_energy_and_motion": "Fe 68%, Al 31%"}, {"frequency_cm-1": 218, "symmetry": "B1g", "kinetic_energy_and_motion": "Al 58%, Fe 41%"}, {"frequency_cm-1": 242, "symmetry": "B3g", "kinetic_energy_and_motion": "Al 69%, Fe 31%"}, {"frequency_cm-1": 260, "symmetry": "Ag", "kinetic_energy_and_motion": "Fe 55%, Al 45%"}, {"frequency_cm-1": 267, "symmetry": "B1g", "kinetic_energy_and_motion": "Fe 58%, Al 42%"}, {"frequency_cm-1": 331, "symmetry": "Ag", "kinetic_energy_and_motion": "Al 54%, Fe 45%"}, {"frequency_cm-1": 548, "symmetry": "B3g", "kinetic_energy_and_motion": "B 99%"}, {"frequency_cm-1": 692, "symmetry": "Ag", "kinetic_energy_and_motion": "B 99%; stretches B–B"}, {"frequency_cm-1": 891, "symmetry": "B1g", "kinetic_energy_and_motion": "B 99%; stretches B–B"}], "optical_modes_by_where_symmetry_allows_them": {"Raman": "3Ag + 3B1g + 3B3g", "infrared": "3B1u + 3B2u + 3B3u"}}, "ground_state": {"method": "r²SCAN", "program": "dft", "energy_above_hull_meV_per_atom": 29, "magnetic_order": "antiferromagnetic", "kind_of_order_is_decided_in_this_method": false}, "notes_on_the_results": {"notes": ["In r²SCAN the crystal has no gap, so any laser would be in resonance.", "A separate calculation of its harmonic spectrum, by frozen waves, found no imaginary mode at its own wavevectors.", "The remaining notes are on the crystal's structure and ground state.", "Another structure of this formula, one from OQMD in space group P2/m, lies 23 meV per atom below the crystal.", "The magnetic order is undecided, since the lowest states are too close to rank with confidence."]}, "run_times": {"this_property": ["r²SCAN finite-difference Γ-point phonons with their ground state (14 atoms, 864 k-points, spin-polarised): 13 min on 16 vCPUs (AMD EPYC)."]}}